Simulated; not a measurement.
{"step": "Ru(cyclo[C(CH(CH3)2)CHCHC(CH2)CHCH])(chd)* → Ru(chd)* + cyclo[C(CH(CH3)2)CHCHC(CH2)CHCH]*", "abbreviations": {"chd": "1,3-cyclohexadiene, C6H8"}, "face": "Ru(0001)", "about": "Part of a network of reactions for the thermal atomic layer deposition of Ru on itself. The slab was cut from the crystal at rev-vdW-DF2's lattice (a = 2.711, c = 4.276 Å), and is 6.4 Å thick, with its lowest 50% of atoms held. In rev-vdW-DF2's tests of this slab with Cl, CO and an adatom, a finer k-mesh than the energies' moved an energy of adsorption by up to 0.01 eV (0.5%), a wider cell (where the site was the same) by 0.01 eV (0.6%), and more held layers by 0.07 eV (3.3%), where the percentages are of those energies' mean size.", "method": "Plane-wave PAW DFT in our DFT code. rev-vdW-DF2 made the structures and vibrations, from starts that learned potentials proposed, and r²SCAN+rVV10, optB88-vdW and RPBE are single points on those structures. optB88-vdW is close kin to rev-vdW-DF2, so their agreement shows little, and RPBE has no dispersion, so it binds large fragments too weakly. A star marks what is adsorbed. Each fragment is alone in its cell on a clean face, where a film that grows is crowded and rough. Energies are electronic, with no zero-point energy unless they say so. The slab is Ru100, with its lowest 50 atoms held, in a cell of 1.59 nm² by 25 Å, with a dipole correction. Its k-mesh is 2×2 shifted for structures and 3×3 shifted for energies, which are extrapolated from a Gaussian smearing of 0.2 eV. Each energy had a search for lower electronic states. rev-vdW-DF2's also tested for a magnet, and the other methods have spin only where it found one. Wavenumbers are with the slab held still, so by the reduced mass the stretch of a bond to one of its atoms is too low, by up to about half where that atom is much the lighter. Reactants and products are each at their lowest found, and apart, from runs that aren't among those timed here. Atoms count as bonded within 1.22 times the sum of their covalent radii plus 0.1 Å, and hollows of different stacking aren't told apart.", "search": "The learned potential PET-MAD began 32 scans, and refined the lowest, which it also tried at 24 other places. Another learned potential climbed from 32 copies of the lowest tops. DFT tried 3 of the lowest paths, and a lower one may exist. Moves between sites and conformers are taken to be faster than the step. One calculator jumped between all these structures, which is the likely cause of any warning on its trajectory's energy.", "known_errors": ["Against 15 barriers of small molecules on Ru, Rh, Ir and NiAl, derived from measurements (three are those of functionals that match molecular beams, one of them RPBE), the mean absolute error was 0.41 eV (46% of the mean size) in rev-vdW-DF2, 0.50 (55%) in r²SCAN+rVV10, 0.35 (39%) in optB88-vdW and 0.16 (18%) in RPBE. On average rev-vdW-DF2 put the 7 from the gas 0.56 eV (77%) too low, the 5 splittings on the surface 0.29 eV (31%) too low and the 3 recombinations 0.28 eV (22%) too high. In rev-vdW-DF2, 29 differences between them of over 0.2 eV (0.87 on average) were 58% off, and 86% had the right sign. So rev-vdW-DF2 missed our pass mark (0.2 eV and 25%, with differences under 50% off and 85% right in sign). RPBE met it. Trends between faces are barely tested. No measured case had a halogen, a precursor or a large ligand, or was on Mo or a silicide.", "In all 26 whole reactions that were checked against tabulated enthalpies (of metal halides, carbonyls and RuO₄), all four methods put the way from the gaseous precursor to the film too far uphill, by a mean 1.6 to 1.9 eV a molecule (47% to 57% of the mean size). Their spread doesn't show this error, and how it's shared among the steps is unknown.", "A random 162 steps were searched again on PET-MAD alone, about three times as hard and from another seed. In rev-vdW-DF2 its top was over 0.1 eV lower (about 14% of a typical barrier) in 24, and that much higher in 11. Only 10 of the lower ones were converged saddles that lead to the products, and those were at most 0.5 eV lower.", "As a test of the program alone, VASP made r²SCAN+rVV10 single points on the same structures for 1099 steps of smaller fragments without spin. Its barriers differed from our DFT code's by a mean 0.004 eV (0.6% of their mean size), and by at most 0.03."], "outcome": "The top is a saddle that was converged on DFT's forces, with a negative curvature along its mode. DFT relaxations from its two sides gave the structures before and after it. Those could stop at 0.05 eV/Å, so either may be a shelf and no true minimum.", "top_above_the_reactants_eV": {"rev-vdW-DF2": 0.73, "r²SCAN+rVV10": 0.86, "optB88-vdW": 0.63, "RPBE": 0.39, "range": "0.47 eV, 72% of their mean size (0.23 eV without RPBE)"}, "reaction_energy_eV": {"rev-vdW-DF2": -0.37, "r²SCAN+rVV10": -0.29, "optB88-vdW": -0.47, "RPBE": -1.02, "range": "0.73 eV, 136% of their mean size (0.18 eV without RPBE)", "signs": "agree"}, "rates": {"about": "By transition-state theory, at kT/h over the highest in free energy of the top and the two sides, with no tunnelling, diffusion or count of equivalent paths. Where two fragments meet, a constant is per site, and is to be multiplied by both coverages. The adsorbate's atoms vibrate harmonically on a rigid slab, with imaginary modes and those under 50 cm⁻¹ raised to that, which understates the entropy of what is loosely bound.", "°C": [200, 300, 400], "forward": {"rev-vdW-DF2_zero_point_change_to_the_top_eV": 0.06, "rev-vdW-DF2_prefactor_over_the_top_at_300_°C_per_s": "8.5e+12", "log10_rate_constant_per_s": {"rev-vdW-DF2": [4.6, 6.0, 7.0], "r²SCAN+rVV10": [3.2, 4.9, 6.1], "optB88-vdW": [5.6, 6.9, 7.8], "RPBE": [8.2, 9.0, 9.6], "range": [5.0, 4.1, 3.5], "range_without_RPBE": [2.4, 2.0, 1.7]}}, "backward": {"rev-vdW-DF2_zero_point_change_to_the_top_eV": -0.04, "rev-vdW-DF2_prefactor_over_the_top_at_300_°C_per_s": "7.6e+11", "log10_rate_constant_per_s": {"rev-vdW-DF2": [0.6, 2.6, 4.0], "r²SCAN+rVV10": [0.1, 2.2, 3.6], "optB88-vdW": [0.6, 2.6, 4.0], "RPBE": [-2.7, -0.2, 1.6], "range": [3.3, 2.8, 2.4], "range_without_RPBE": [0.5, 0.4, 0.4]}}}, "in_rev-vdW-DF2": {"apart": {"Ru(cyclo[C(CH(CH3)2)CHCHC(CH2)CHCH])(chd)*": "Ru to 4 Ru; C to 1 Ru (×7); H to 1 Ru; C to 2 Ru", "Ru(chd)*": "Ru to 3 Ru", "cyclo[C(CH(CH3)2)CHCHC(CH2)CHCH]*": "C to 1 Ru (×5)"}, "along_the_path": {"before": {"eV_against_the_top_on_the_structures_mesh": -0.22, "parting_Ru1–C2_Å": 2.28, "bonded": "Ru to 3 Ru; C to 1 Ru (×7)"}, "top": {"eV_against_the_top_on_the_structures_mesh": 0.0, "parting_Ru1–C2_Å": 2.62, "bonded": "Ru to 4 Ru; C to 1 Ru (×6)"}, "after": {"eV_against_the_top_on_the_structures_mesh": -0.46, "parting_Ru1–C2_Å": 3.69, "bonded": "Ru to 3 Ru; C to 1 Ru (×6)"}}, "at_the_top": {"bonds_to_the_slab_Å": {"Ru1–Ru(s)": [2.39, 2.62, 2.96, 3.1], "C2–Ru(s)": [2.19], "C6–Ru(s)": [2.14], "C8–Ru(s)": [2.48], "C10–Ru(s)": [2.16], "C21–Ru(s)": [2.51], "C23–Ru(s)": [2.13]}, "own_bonds_Å": {"Ru1–H4": 1.97, "C2–C5": 1.45, "C5–C6": 1.45, "C6–C8": 1.45, "C8–C10": 1.45, "C10–C11": 1.53, "C11–C13": 1.53, "C11–C17": 1.53, "C10–C21": 1.45, "C5–C23": 1.45, "C21–C23": 1.45, "Ru1–C25": 2.18, "Ru1–C27": 2.15, "C25–C27": 1.44, "Ru1–C29": 2.21, "C27–C29": 1.42, "C29–C31": 1.52, "C31–C34": 1.55, "Ru1–C37": 2.27, "C25–C37": 1.42, "C34–C37": 1.51}, "bader_charge_e": -0.42, "bader_charges_e": {"Ru1": 0.34, "C2": -0.19, "C5": -0.06, "C6": -0.12, "C8": -0.13, "C10": -0.09, "C11": 0.09, "C13": -0.0, "C17": 0.01, "C21": -0.14, "C23": -0.12, "C25": -0.12, "C27": -0.1, "C29": -0.11, "C31": 0.05, "C34": 0.05, "C37": -0.1}, "work_function_eV": {"clean": 5.29, "with_it": 3.89}, "d_band_centre_of_the_bonded_atoms_when_clean_eV": -1.46, "largest_move_of_a_slab_atom_Å": 0.13, "wavenumbers_cm-1": "47i 50 56 71 73 84 91 99 117 124 135 148 199 224 232 246 291 292 322 329 334 345 353 402 428 429 434 471 505 517 531 562 564 577 625 637 696 744 752 767 774 777 806 828 835 854 862 868 882 886 890 938 950 956 958 980 999 1011 1019 1048 1054 1088 1103 1104 1112 1124 1157 1165 1179 1216 1220 1241 1262 1265 1292 1296 1308 1312 1313 1327 1353 1375 1382 1385 1393 1406 1412 1417 1422 1438 1448 1449 1453 2599 2657 2790 2847 2891 2913 2944 2954 2964 2965 2972 2979 3014 3016 3021 3026 3036 3037 3041 3048 3072", "structure_Å": "Ru1 0.00 0.00 2.03; C2 0.43 -2.57 2.28; H3 -0.41 -3.13 2.70; H4 0.61 -1.65 2.92; C5 1.68 -3.30 2.14; C6 1.71 -4.75 2.13; H7 0.85 -5.28 2.56; C8 2.98 -5.44 2.10; H9 2.95 -6.50 2.38; C10 4.25 -4.76 2.27; C11 5.30 -5.30 3.24; H12 4.99 -4.89 4.23; C13 6.72 -4.80 2.99; H14 7.39 -5.09 3.81; H15 7.16 -5.32 2.09; H16 6.80 -3.72 2.86; C17 5.30 -6.82 3.37; H18 5.50 -7.31 2.39; H19 4.35 -7.23 3.75; H20 6.10 -7.14 4.06; C21 4.19 -3.32 2.08; H22 5.08 -2.74 2.36; C23 2.94 -2.59 2.13; H24 2.95 -1.56 2.52; C25 0.32 1.86 3.12; H26 0.40 2.81 2.58; C27 -0.96 1.30 3.46; H28 -1.88 1.79 3.15; C29 -0.92 0.00 4.04; H30 -1.88 -0.53 4.13; C31 0.15 -0.35 5.06; H32 -0.16 0.04 6.04; H33 0.20 -1.45 5.17; C34 1.53 0.22 4.66; H35 2.26 -0.59 4.52; H36 1.93 0.85 5.47; C37 1.46 1.06 3.40; H38 2.42 1.39 2.98; Ru(s) 0.20 -2.43 0.12; Ru(s) -1.24 -0.13 -0.01; Ru(s) 1.68 -0.13 0.01; Ru(s) 0.23 2.19 0.05; Ru(s) 1.55 -4.85 0.00; Ru(s) 4.34 -4.87 0.11; Ru(s) 2.96 -2.45 0.00"}}, "notes": ["Whatever has over nine atoms other than H is in a wider cell than the rest. Each energy is taken against its own cell's clean slab."], "doubts": ["Some of these results are doubtful; see the notes after them."], "notes_on_the_results": {"doubts": ["Ru(cyclo[C(CH(CH3)2)CHCHC(CH2)CHCH])(chd)* has a ring that lies on the slab, and holds its Ru by only one carbon, so it's well on the way to splitting."]}, "run_times": ["a search for a fragment's poses with the learned potential PET-MAD (138 atoms): 2,082 s on 16 vCPUs (AMD EPYC).", "a search for a step's saddles with the learned potential PET-MAD (138 atoms): 3,027 s on 16 vCPUs (AMD EPYC).", "rev-vdW-DF2 search for a saddle and its ends in our DFT code, with the learned potential PET-MAD choosing the steps (138 atoms): 6,831 s on 16 vCPUs (AMD EPYC).", "rev-vdW-DF2 relaxation of a slab in our DFT code (100 atoms): 82 s on 16 vCPUs (AMD EPYC).", "rev-vdW-DF2 single point on a slab in our DFT code, with a search for lower electronic states, 2 runs (100 atoms): 47 to 779 s each on 16 vCPUs (AMD EPYC).", "r²SCAN+rVV10 single point on a slab in our DFT code, with a search for lower electronic states, 2 runs (100 to 138 atoms): 266 to 601 s each on 16 vCPUs (AMD EPYC).", "optB88-vdW single point on a slab in our DFT code, with a search for lower electronic states, 2 runs (100 to 138 atoms): 78 to 194 s each on 16 vCPUs (AMD EPYC).", "RPBE single point on a slab in our DFT code, with a search for lower electronic states, 2 runs (100 to 138 atoms): 54 to 174 s each on 16 vCPUs (AMD EPYC).", "searches for saddles and their ends with a learned potential, and not DFT (138 atoms): 20 s on one shared H100.", "a run of our DFT code that needed more memory (138 atoms): 1,043 s on 16 vCPUs (AMD EPYC).", "rev-vdW-DF2 single point on a slab in our DFT code, with a search for lower electronic states (138 atoms): 583 s on 32 vCPUs (AMD EPYC).", "rev-vdW-DF2 force constants of an adsorbate by finite differences in our DFT code, 7 runs (138 atoms): 1,065 to 1,844 s each on 16 vCPUs (AMD EPYC)."]}